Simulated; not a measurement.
{"formula": "SrNiZnGe2", "space_group": "I-4m2", "property": "relaxed structure and formation energy", "method": {"name": "r²SCAN", "program": "dft", "known_error": "On alloys and other crystals with few anions or none in our tests, it missed measured formation enthalpies by 0.05 eV per atom and volumes by 1.5% on average. Its competing phases and elements may have used any of our builds. Put on one zero, their energies agreed within 0.13 meV per atom in nine of ten, but about one magnetic run in fifty ended in another state."}, "notes": ["A learned potential took the relaxation's first steps, and DFT finished it. No distortion of lower symmetry was looked for, except any that an order of spins or orbitals brings, so the crystal may be unstable against one.", "The hull is built from a list of measured and predicted phases of these elements, in the same method. Most of those were relaxed by a learned potential and then loosely by DFT, which in a few left the potential's cell as it was.", "In our tests the cohesive energies of 22 transition metals missed by 0.4 eV per atom on average, and a compound carries its elements' errors in proportion.", "The states at the Fermi level are averaged over about 0.1 eV.", "Our list of phases has no other structure of this formula, so none was compared."], "values": {"formation_energy_eV_per_atom": -0.448, "energy_above_hull_meV_per_atom": 36, "cohesive_energy_eV_per_atom": 3.58, "band_gap_eV": 0.0, "states_at_fermi_level_per_eV_per_atom": 0.39, "unenhanced_sommerfeld_coefficient_mJ_per_K2_per_mol_of_atoms": 0.93, "density_g_per_cm3": 6.39, "volume_Å3_per_atom": 18.56, "magnetic_order": "none", "dimensions_of_bonding": 3, "is_polar": false, "nearest_neighbours_Å": {"Ni–Ge": 2.47, "Zn–Ge": 2.47, "Sr–Ge": 3.26}, "neighbours": {"Sr": "8 Ge at 3.26 Å, 4 Ni at 3.36 Å and 4 Zn at 3.36 Å", "Ni": "4 Ge at 2.47 Å, 4 Zn at 2.98 Å and 4 Sr at 3.36 Å", "Zn": "4 Ge at 2.47 Å, 4 Ni at 2.98 Å and 4 Sr at 3.36 Å", "Ge": "2 Ni at 2.47 Å, 2 Zn at 2.47 Å, 1 Ge at 2.64 Å and 4 Sr at 3.26 Å"}, "lowest_mixture_of_other_formulas": [{"formula": "SrZnGe", "space_group": "P6_3/mmc", "share_of_atoms": 0.6, "formation_energy_eV_per_atom": -0.63, "structure_is_by_analogy": true}, {"formula": "NiGe", "space_group": "Pnma", "share_of_atoms": 0.4, "formation_energy_eV_per_atom": -0.263, "structure_is_from": "the Materials Project"}], "energy_above_that_mixture_meV_per_atom": 36}, "structure": {"cell": {"a": 4.211, "c": 10.466}, "sites": [["Sr", "2a", 0, 0, 0], ["Ni", "2c", 0, 0.5, 0.25], ["Zn", "2d", 0, 0.5, 0.75], ["Ge", "4e", 0, 0, 0.3739]], "relaxed_in": "r²SCAN", "before_relaxation": {"source": "a calculated one from the Open Quantum Materials Database", "space_group": "I-4m2", "cell": {"a": 4.264, "c": 10.488}, "sites": [["Sr", "2a", 0, 0, 0], ["Ni", "2c", 0, 0.5, 0.25], ["Zn", "2d", 0, 0.5, 0.75], ["Ge", "4e", 0, 0, 0.3741]]}}, "notes_on_the_results": {"notes": ["The formation energy is relative to fcc Sr (ferromagnetic in r²SCAN, unlike the real metal; the moments lower that metal by about 8 meV per Sr atom), ferromagnetic fcc Ni, hcp Zn and diamond Ge.", "No lower state came from starting with parallel or opposed spins."]}, "run_times": {"relaxation_and_ground_state": ["The learned potential PET-OMat, first guess at the structure, which DFT may not use (5 atoms): 8 s on 4 vCPUs (AMD EPYC).", "r²SCAN single point, 10 runs: from 7 s (5 atoms, 400 k-points, light settings) to 23 s (10 atoms, 200 k-points, spin-polarised, light settings) on 4 vCPUs (AMD EPYC), summing to 2.1 min.", "r²SCAN single point (10 atoms, 288 k-points, spin-polarised, light settings): 17 s on 16 vCPUs (AMD EPYC).", "r²SCAN relaxation (5 atoms, 400 k-points, 6 steps): 15 s on 4 vCPUs (AMD EPYC).", "r²SCAN single point with band energies (5 atoms, 512 k-points, bands at 210 k-points): 25 s on 4 vCPUs (AMD EPYC).", "Together these used 16 vCPU-minutes."]}}